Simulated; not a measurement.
{"formula": "C6H10N2Na2O10S2Zn", "space_group": "P2_1/c", "property": "spin–orbit splittings at the band edges", "method": {"name": "r²SCAN with spin–orbit coupling", "program": "dft", "known_error": "In our tests on 11 semiconductors with no atom heavier than tellurium, r²SCAN's split-off energies were typically 5% under the measured ones (in Carrier and Wei, arXiv:cond-mat/0403409), while its gaps are usually too narrow, and its spin splittings have had only one test against measurement (Sakano et al., arXiv:1205.3005)."}, "notes": ["The bands, and so the gap, were made self-consistent with spin–orbit coupling, with no atom moved.", "The crystal has an inversion, which with time reversal keeps every level twofold, so no band's spins are split.", "The remaining notes are on the crystal's structure and ground state.", "The gap in r²SCAN+rVV10 is typically 20 to 30% too narrow, by our tests."], "structure": {"cell": {"a": 13.081, "b": 6.123, "c": 8.432, "beta": 98.59}, "sites": [["Na", "4e", 0.466, 0.1207, 0.3062], ["Zn", "2a", 0, 0, 0], ["C", "4e", 0.0643, 0.6054, 0.2037], ["C", "4e", 0.1638, 0.5098, 0.2996], ["C", "4e", 0.2377, 0.6999, 0.3465], ["O", "4e", 0.0183, 0.0951, 0.2368], ["O", "4e", 0.0745, 0.6919, 0.0725], ["O", "4e", 0.3583, 0.5078, 0.5795], ["O", "4e", 0.3962, 0.0385, 0.8059], ["O", "4e", 0.4299, 0.6911, 0.9421], ["N", "4e", 0.1416, 0.1127, 0.9402], ["H", "4e", 0.1212, 0.2319, 0.4048], ["H", "4e", 0.2051, 0.1161, 0.0258], ["H", "4e", 0.198, 0.0955, 0.7165], ["H", "4e", 0.2098, 0.6983, 0.9376], ["H", "4e", 0.2456, 0.7027, 0.7408], ["S", "4e", 0.3645, 0.6123, 0.425]], "relaxed_in": "r²SCAN+rVV10", "starting_structure": "a measured one from the Crystallography Open Database"}, "values": {"r²SCAN_gap_without_the_coupling_eV": 4.86, "r²SCAN_gap_with_the_coupling_eV": 4.86, "valence_top_at": "Γ", "conduction_bottom_at": "Γ", "valence_spin_splitting_meV": 0, "valence_spin_splitting_coefficient_α_eV_Å": 0, "conduction_spin_splitting_meV": 0, "conduction_spin_splitting_coefficient_α_eV_Å": 0}, "ground_state": {"method": "r²SCAN+rVV10", "program": "dft", "energy_above_hull_meV_per_atom": 138, "magnetic_order": "none"}, "notes_on_the_results": {"notes": ["Without the coupling, neither edge is a threefold level that lies clear of the other bands, so no split-off energy is given."]}, "run_times": {"this_property": ["r²SCAN single point, 2 runs (66 atoms): 11 s (18 k-points) and 17 s (60 k-points) on 16 vCPUs (AMD EPYC).", "r²SCAN single point with band energies, 2 runs (66 atoms, 18 k-points): 13 s (bands at 5 k-points) and 21 s (bands at 42 k-points) on 16 vCPUs (AMD EPYC).", "r²SCAN+SOC single point with band energies (66 atoms, 18 k-points, with a search for the band edges over many further k-points): 44 s on 16 vCPUs (AMD EPYC).", "Together these used 28 vCPU-minutes."]}}